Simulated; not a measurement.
{"formula": "NH4BPO4F", "space_group": "P2_13", "property": "surface energy and band edges", "of": {"face": "(2 1 0)", "termination": "half a plane of F, with HB2O at 0.39 Å beneath it as cut"}, "method": {"name": "r²SCAN on a slab, with HSE06 for the band edges that are marked so", "program": "dft", "known_error": "In our tests on ten faces, ionisation energies were on average 0.4 eV off in HSE06 and 0.8 in r²SCAN, and up to 1.1 and 1.7 too low (MgO), and seven faces' affinities 0.3 and 0.4 eV off on average, and up to 0.9 and 1.2; the surface energy is untested."}, "notes": ["The cut parts groups that share a corner in the crystal, and leaves the bridging O on only one of them. Such a face may bond again in a way that wasn't found, and lie much lower.", "The band edges are the crystal's own, and leave out the face's states in the gap.", "The cut leaves half of one plane on each side, and a face that ends in a whole plane can have very different values.", "The slab is bare and stoichiometric. A learned potential (PET-OMat) chose its cut and starting positions, from which r²SCAN relaxed it, with its middle held. A reconstruction may have been missed.", "The remaining notes are on the crystal's structure and ground state.", "The gap in r²SCAN is typically 20 to 30% too narrow, by our tests."], "caution": "Some of these results are doubtful; see the notes after them.", "structure": {"cell": {"a": 7.619}, "sites": [["N", "4a", 0.1187, 0.1187, 0.1187], ["H", "4a", 0.1959, 0.1959, 0.1959], ["H", "12b", -0.0104, 0.151, 0.1424], ["B", "4a", 0.3828, 0.3828, 0.3828], ["P", "4a", 0.8524, 0.8524, 0.8524], ["O", "4a", 0.7391, 0.7391, 0.7391], ["O", "12b", 0.0475, 0.7949, 0.8643], ["F", "4a", 0.4888, 0.4888, 0.4888]], "relaxed_in": "r²SCAN", "starting_structure": "a measured one from the Crystallography Open Database", "slab": {"atoms": 240, "thickness_A": 17.0, "surface_cell": {"a": 7.62, "b": 17.04, "gamma": 90.0}}}, "values": {"surface_energy_J_per_m2": 0.46, "ionisation_energy_eV": 7.57, "electron_affinity_eV": 0.95, "ionisation_energy_hse06_eV": 8.44, "electron_affinity_hse06_eV": 0.62, "gap_at_face_eV": 5.6, "filled_surface_states_above_valence_top_eV": 0.84, "empty_surface_states_below_conduction_bottom_eV": 0.17, "tensile_surface_stress_averaged_over_directions_N_per_m": 0.6, "outer_atoms_move_out_from_slab_middle_A": {"F": -0.32}}, "ground_state": {"method": "r²SCAN", "program": "dft", "energy_above_hull_meV_per_atom": 0, "magnetic_order": "none"}, "notes_on_the_results": {"notes": ["Relaxing moves H atoms by up to 1.9 Å, so the values are of a face that has rearranged, and may no longer end as it was cut.", "The lowest of the face's empty states lies only 1.12 eV under the vacuum level, and so may reach well outside the face.", "The gap is wider than any in our tests, so the band edges may be off by more than in those.", "The cut breaks 3.1 B–O (1.46 Å) bonds per nm², besides 4.6 H···O (2.07 Å) hydrogen bonds, for the two new faces together."]}, "run_times": {"this_property": ["The learned potential PET-OMat, first guess at the structure, which DFT may not use (48 atoms): 14 s on 4 vCPUs (AMD EPYC).", "The learned potential PET-OMat, screening and relaxations of candidate slabs, 4 runs: from 6.9 min (at most 128 atoms, 1 face) to 18 min (at most 200 atoms, 4 faces) on 16 vCPUs, summing to 40 min.", "r²SCAN relaxation in a fixed cell, 7 runs (cell with vacuum): from 32 s (96 atoms, 6 k-points, 9 steps) to 1.8 min (144 atoms, 6 k-points, 20 steps) on 16 vCPUs (AMD EPYC), summing to 8.0 min.", "r²SCAN single point, 10 runs (cell with vacuum): from 14 s (96 atoms, 9 k-points) to 75 s (240 atoms, 6 k-points) on 16 vCPUs, summing to 5.5 min.", "r²SCAN single point, 3 runs (48 atoms): from 22 s (36 k-points) to 34 s (48 k-points) on 4 vCPUs (AMD EPYC), summing to 79 s.", "r²SCAN single point with band energies, 3 runs (6 k-points, bands at 14 k-points, cell with vacuum): from 74 s (144 atoms) to 3.8 min (240 atoms) on 16 vCPUs, summing to 7.2 min.", "r²SCAN single point with band energies (48 atoms, 3×3×3 k-mesh, bands at 1 k-point): 13 s on 4 vCPUs (AMD EPYC).", "HSE06 single point with band energies (48 atoms, 3×3×3 k-mesh, bands at 2 k-points): 24 s on 16 vCPUs (AMD EPYC).", "HSE06 single point, 3 runs (cell with vacuum): from 85 s (144 atoms, 2 k-points) to 93 s (96 atoms, 4 k-points) on 16 vCPUs (AMD EPYC), summing to 4.4 min.", "Together these used 18 vCPU-hours.", "These runs were for 4 cuts of its faces together."]}}